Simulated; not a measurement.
{"title": "Cl₂ breaking the last Si–Si back bond of (*Si)SiCl₃, on Si(111), with one H on each top Si atom", "sort": "cleavage of the last back bond", "process": "chemical etching, by neutral molecules or atoms in a vacuum, with no ions, light or solvent", "equation": "(*Si)SiCl₃ + Cl₂(g) → *SiCl + SiCl₄(g)", "notation": "A star marks an atom that is bound to the rest of the solid, a dot a dangling bond, and (g) one molecule or atom in the gas.", "surface": "Si(111), with one H on each top Si atom. In place of one H, a further Si atom with Cl, Cl and Cl was bound to the surface.", "molecules": ["Cl₂, chlorine"], "series": [{"series": "A molecule breaks one of a surface atom's bonds (the proton's relay: none; the surface: Si(111), with one H on each top Si atom; the site: 1; the bond: to *Si (a back bond); the atom's end groups: Cl₃; the atom's bonds to the solid: 1; the added atom: Si)", "what_changes": "the etchant", "here": "Cl₂"}, {"series": "A molecule breaks one of a surface atom's bonds (the etchant: X₂; the proton's relay: none; the surface: Si(111), with one H on each top Si atom; the site: 1; the bond: to *Si (a back bond); the atom's end groups: X₃; the atom's bonds to the solid: 1; the added atom: Si)", "what_changes": "the halogen X", "here": "Cl"}], "method": {"slab": "The slab was cut from the bulk crystal, with 3 bilayers and an H-capped back. The lowest bilayer and its H are held. For this record DFT relaxed all but the 27 held atoms of the slab's 75 (Si₅₅H₁₇Cl₃), in a periodic cell of 11.53 by 11.53 Å at 120° (1.15 nm²) that is 27.5 Å high.", "dft": "Plane-wave PAW DFT, with a cutoff of 510 eV (around which the plane waves fade out), a 2×2 mesh of k-points shifted from Γ by 0.5 and 0.5 of a step, Gaussian smearing of 0.01 eV and a dipole correction. Each gas is one molecule in a box, at the same cutoff. Structures were converged on r²SCAN+rVV10's own forces, to 0.03 eV/Å unless a doubt says otherwise, by our optimiser, in which a learned potential only chooses the next point. Each energy is then a single point with a search for lower electronic states, magnetic ones included. The values in HSE06-D3(BJ), rev-vdW-DF2 and RPBE are such single points on r²SCAN+rVV10's structures, and not those methods' own minima or saddles. RPBE has no dispersion term, so can put a state that dispersion binds, as it does a large adsorbed molecule, far too high.", "search": "Paths were searched with the potential PET-MAD (PET-MAD-S 1.6, learned from r²SCAN without spin), with D3(BJ) added. From 1 choice of reacting atoms it relaxed 80 poses with the bonds half made, tried to climb from 2 of them to saddles, and drove the bonds from 26 other starts, and found 0 paths. One of the lowest paths was then tried in DFT. Each saddle has a negative curvature in DFT, and was followed down on both sides. A lower path, or another reaction altogether, may exist. Any barrier between the gas and the path's start wasn't searched for in DFT. Beside those counts, a second search from 22 new starts, with another learned potential, offered DFT one further path. The path that is given came from it. Paths that begin after some other reaction were refused. The lowest product was also sought by a second search, from new starts.", "clusters": "A value “on a cluster” is the slab's in HSE06-D3(BJ), plus the named method's less HSE06-D3(BJ)'s on H9Cl5Si5, which is cut from each structure around the reacting atoms, with H on its 9 cut bonds. A gas is its own cluster. Those runs are the DFT code's, all-electron and scalar-relativistic, with the functionals in x2c-TZVPPall with added diffuse functions, and with no counterpoise correction. CCSD(T) is on restricted Hartree–Fock orbitals, with a frozen core and frozen natural orbitals, in x2c-TZVPPall, and MP2 adds the step to x2c-QZVPPall with diffuse functions, without extrapolating. Whatever the cluster leaves out, such as most of a molecule's binding by dispersion, stays the hybrid's. As a test of the cut, the change from r²SCAN+rVV10 to HSE06-D3(BJ) in the barrier differs by 0.01 eV between cluster and slab, or 1% of that value.", "zero_point_terms": "They are harmonic, from the vibrations of 10 atoms at and around the reacting bonds, with all the others held.", "warnings": "The optimiser's points go through the program's interface for dynamics, which can warn of a trajectory's energy whenever the search jumps to an unrelated structure. A real change of electronic state at a given structure shows against its single point, and is then listed as a doubt."}, "known_errors": ["Where 17 saddles from the same search were set against experiments, mostly for small molecules on silicon and metals, r²SCAN+rVV10's energy from the gas was off by 0.38 eV on average (70% of their mean size), and too low in 16. Against seven measured activation energies of eliminations from silanes, halodisilanes and germanes in the gas, r²SCAN+rVV10 with zero-point terms was off by 0.18 eV on average (8%), and missed our mark on the changes between like reactions (0.28 eV off, or about 100% of their mean size). On those molecules ωB97M-V (7%) and CCSD(T) (5%) met our marks. The highest step of one atom's removal didn't predict the measured activation energies of eight whole etches of Si and SiO₂, and missed our mark. Three of those, all by halogens or their atoms, had a stage for which no path to a stable product was found, and the other five were off by 0.8 eV on average (about 80%).", "In a random 44 steps with a whole barrier, a harder search from another seed moved that by a mean 0.04 eV (3%), and lowered no highest saddle by over 0.05 eV, but in two it found only a barrier 0.3 or 0.5 eV (5 or 48%) higher. Of eight with a partial or stray path, it lowered one by 1.05 eV (75% of those barriers' mean). Of 11 with no barrier, it gave a saddle in one. ", "Energies are electronic ones, extrapolated to no smearing, with no zero-point, thermal or entropy terms and no spin–orbit coupling. They hold for this slab and coverage, and the slab's size wasn't varied for this case."], "doubts": ["In this step both of the molecule's halves form new bonds. A step in which one atom is taken and the rest escapes as a radical wasn't searched, and may be easier."], "reacting_bonds": {"mechanism_searched": "The reacting Si atom gains Cl, and the Si atom from which it parts gains Cl.", "site_and_mechanism": "directly", "bonds_to_form": ["Si72–Cl76", "Si46–Cl77"], "bonds_to_break": ["Cl76–Cl77", "Si72–Si46"]}, "outcome": "One saddle was found on the path.", "values": [{"quantity": "barrier", "definition": "The energy of the saddle less that of the path's start.", "eV": {"r²SCAN+rVV10": 1.14, "CCSD(T) on a cluster": 1.61, "HSE06-D3(BJ)": 1.36, "rev-vdW-DF2": 1.02, "RPBE": 1.14, "ωB97M-V on a cluster": 1.69}, "agreement": "The slab's 3 methods with dispersion span 0.34 eV, or 30% of r²SCAN+rVV10's value.", "zero_point_term_to_add_eV": {"r²SCAN+rVV10": -0.02}}, {"quantity": "saddle's energy from the gas", "definition": "The energy of the saddle less that of the reactants apart. It's negative where the saddle lies below the gas's level.", "eV": {"r²SCAN+rVV10": 0.87, "CCSD(T) on a cluster": 1.33, "HSE06-D3(BJ)": 1.07, "rev-vdW-DF2": 0.74, "RPBE": 1.37, "ωB97M-V on a cluster": 1.42}, "agreement": "The slab's 3 methods with dispersion agree on the sign, and span 0.33 eV, or 38% of r²SCAN+rVV10's value. RPBE, without dispersion, has the same sign as r²SCAN+rVV10.", "zero_point_term_to_add_eV": {"r²SCAN+rVV10": 0.0}}, {"quantity": "reverse barrier", "definition": "The energy of the saddle less that of the path's end.", "eV": {"r²SCAN+rVV10": 4.36, "CCSD(T) on a cluster": 4.73, "HSE06-D3(BJ)": 4.32, "rev-vdW-DF2": 3.9, "RPBE": 4.71, "ωB97M-V on a cluster": 4.86}, "agreement": "The slab's 3 methods with dispersion span 0.46 eV, or 11% of r²SCAN+rVV10's value.", "zero_point_term_to_add_eV": {"r²SCAN+rVV10": -0.04}}, {"quantity": "largest rise", "definition": "Each method's own largest rise from one state to a later one, between the reactants and the products, among the states that it calculated. In r²SCAN+rVV10 it's from the path's start to the saddle.", "eV": {"r²SCAN+rVV10": 1.14, "CCSD(T) on a cluster": 1.61, "HSE06-D3(BJ)": 1.36, "rev-vdW-DF2": 1.02, "RPBE": 1.37, "ωB97M-V on a cluster": 1.69}, "agreement": "The slab's 3 methods with dispersion span 0.34 eV, or 30% of r²SCAN+rVV10's value.", "zero_point_term_to_add_eV": {"r²SCAN+rVV10": -0.02}}, {"quantity": "adsorption energy", "definition": "The energy of the path's start less that of the reactants apart. It's negative where the gas binds, before it reacts. Only places near the reacting sites were searched.", "eV": {"r²SCAN+rVV10": -0.27, "CCSD(T) on a cluster": -0.27, "HSE06-D3(BJ)": -0.29, "rev-vdW-DF2": -0.28, "RPBE": 0.23, "ωB97M-V on a cluster": -0.28}, "agreement": "The slab's 3 methods with dispersion agree on the sign, and span 0.02 eV, or 7% of r²SCAN+rVV10's value. RPBE, without dispersion, has the opposite sign to r²SCAN+rVV10.", "zero_point_term_to_add_eV": {"r²SCAN+rVV10": 0.02}}, {"quantity": "reaction energy", "definition": "The energy of the products apart less that of the reactants apart. It's negative where the step releases energy. The surface after was relaxed from this path's end, and may not be in its lowest form.", "eV": {"r²SCAN+rVV10": -3.32, "CCSD(T) on a cluster": -3.15, "HSE06-D3(BJ)": -2.99, "rev-vdW-DF2": -2.99, "RPBE": -3.42, "ωB97M-V on a cluster": -3.2}, "agreement": "The slab's 3 methods with dispersion agree on the sign, and span 0.33 eV, or 10% of r²SCAN+rVV10's value. RPBE, without dispersion, has the same sign as r²SCAN+rVV10.", "zero_point_term_to_add_eV": {"r²SCAN+rVV10": 0.03}}, {"quantity": "reaction energy before anything leaves", "definition": "The energy of the path's end less that of the reactants apart.", "eV": {"r²SCAN+rVV10": -3.49, "CCSD(T) on a cluster": -3.39, "HSE06-D3(BJ)": -3.24, "rev-vdW-DF2": -3.17, "RPBE": -3.34, "ωB97M-V on a cluster": -3.44}, "agreement": "The slab's 3 methods with dispersion agree on the sign, and span 0.32 eV, or 9% of r²SCAN+rVV10's value. RPBE, without dispersion, has the same sign as r²SCAN+rVV10.", "zero_point_term_to_add_eV": {"r²SCAN+rVV10": 0.03}}, {"quantity": "desorption energy of what leaves", "definition": "The energy of the products apart less that of the path's end. It includes the surface's relaxation afterwards, and no barrier to it was searched for.", "eV": {"r²SCAN+rVV10": 0.17, "CCSD(T) on a cluster": 0.24, "HSE06-D3(BJ)": 0.26, "rev-vdW-DF2": 0.17, "RPBE": -0.08, "ωB97M-V on a cluster": 0.24}, "agreement": "The slab's 3 methods with dispersion agree on the sign, and span 0.09 eV, or 53% of r²SCAN+rVV10's value. RPBE, without dispersion, has the opposite sign to r²SCAN+rVV10.", "zero_point_term_to_add_eV": {"r²SCAN+rVV10": 0.0}}], "rate_constants": {"about": "log₁₀ of rates in s⁻¹ over one saddle at one site, by harmonic transition-state theory. Each takes its method's energies, and r²SCAN+rVV10's quantum vibrations of the atoms that the zero-point terms cover, with those under 50 cm⁻¹ raised to that. The spread is that of the methods with dispersion. It isn't the whole error, since tunnelling, other paths, anharmonic motion and the other atoms' entropy are left out. None is given where a barrier is too low for the theory, or from a molecule that the method binds by under 3kT. They haven't been checked against measurements, and aren't rates of growth or etching.", "tables": [{"of": "From the gas over the saddle. It's for a free site and an ideal gas at 1 Torr, and holds while adsorbed molecules mostly desorb again. None is given where they would mostly fill the site.", "rates": [{"celsius": 25, "log10_per_second": {"r²SCAN+rVV10": -13.0, "CCSD(T) on a cluster": -20.9, "HSE06-D3(BJ)": -16.4, "rev-vdW-DF2": -10.8, "RPBE": -21.4, "ωB97M-V on a cluster": -22.3}, "spread_in_decades": 11.5}, {"celsius": 250, "log10_per_second": {"r²SCAN+rVV10": -6.4, "CCSD(T) on a cluster": -10.9, "HSE06-D3(BJ)": -8.4, "rev-vdW-DF2": -5.2, "RPBE": -11.2, "ωB97M-V on a cluster": -11.7}, "spread_in_decades": 6.5}, {"celsius": 600, "log10_per_second": {"r²SCAN+rVV10": -2.8, "CCSD(T) on a cluster": -5.5, "HSE06-D3(BJ)": -3.9, "rev-vdW-DF2": -2.0, "RPBE": -5.7, "ωB97M-V on a cluster": -5.9}, "spread_in_decades": 3.9}]}, {"of": "From the path's start over the saddle. The molecule can desorb instead, so this doesn't rank gases by how readily they react.", "rates": [{"celsius": 25, "log10_per_second": {"r²SCAN+rVV10": -7.1, "CCSD(T) on a cluster": -15.0, "HSE06-D3(BJ)": -10.7, "rev-vdW-DF2": -5.0, "RPBE": null, "ωB97M-V on a cluster": -16.4}, "spread_in_decades": 11.4}, {"celsius": 250, "log10_per_second": {"r²SCAN+rVV10": 1.1, "CCSD(T) on a cluster": -3.4, "HSE06-D3(BJ)": -1.0, "rev-vdW-DF2": 2.3, "RPBE": null, "ωB97M-V on a cluster": -4.2}, "spread_in_decades": 6.5}, {"celsius": 600, "log10_per_second": {"r²SCAN+rVV10": 5.5, "CCSD(T) on a cluster": 2.8, "HSE06-D3(BJ)": 4.3, "rev-vdW-DF2": 6.2, "RPBE": null, "ωB97M-V on a cluster": 2.3}, "spread_in_decades": 3.9}]}, {"of": "Backwards from the path's end over the saddle. The molecule can desorb instead, so this doesn't rank gases by how readily they react.", "rates": [{"celsius": 25, "log10_per_second": {"r²SCAN+rVV10": -60.8, "CCSD(T) on a cluster": -67.0, "HSE06-D3(BJ)": -60.1, "rev-vdW-DF2": -53.1, "RPBE": null, "ωB97M-V on a cluster": -69.3}, "spread_in_decades": 16.2}, {"celsius": 250, "log10_per_second": {"r²SCAN+rVV10": -29.3, "CCSD(T) on a cluster": -32.8, "HSE06-D3(BJ)": -28.9, "rev-vdW-DF2": -24.9, "RPBE": null, "ωB97M-V on a cluster": -34.1}, "spread_in_decades": 9.2}, {"celsius": 600, "log10_per_second": {"r²SCAN+rVV10": null, "CCSD(T) on a cluster": -14.6, "HSE06-D3(BJ)": -12.3, "rev-vdW-DF2": null, "RPBE": null, "ωB97M-V on a cluster": -15.4}}]}]}, "notes": ["A separate search over sites and conformers found no product of this equation alone that lies more than 0.05 eV below this path's."], "states": {"about": "All of these are r²SCAN+rVV10's, unless a key names another method. An atom's number is its place in the cell, and a bonded neighbour is any atom within about 1.3 times the sum of the covalent radii, which at a saddle can be a mere contact. Energies count from the surface before the step, with any arriving gas far away. An imaginary wavenumber is from DFT's curvature along a direction that the optimiser's model gave, so its size is a lower limit. Bader's charges are left out where their basins were doubtful, and on a slab with covalent bonds between like atoms, where their signs can mislead. Löwdin's are on another scale, and are too positive by the electrons that their orbitals miss, as their mean shows. A slab's gap and edges are those of the whole thin slab at its k-points, surface states and underside included, so they aren't the material's own. Those points omit Γ, so they can overstate even the slab's gap, and serve only to compare states. Where a molecule has no bound empty level, its LUMO is a state of its box. The dipole is the whole cell's, and is positive where its positive end is on top.", "in_order": [{"state": "the surface before the step", "is": "a minimum", "lengths_Å": {"Si72–Si46": 2.34}, "bonded_neighbours_Å": {"Si46": "Si72 2.34, Si43 2.35, Si45 2.35, Si37 2.35", "Si72": "Cl75 2.05, Cl73 2.05, Cl74 2.05, Si46 2.34"}, "loewdin_charges_e": {"Si46": -0.01, "Si72": 0.92, "mean of all atoms": 0.04}, "gap_eV": {"r²SCAN+rVV10": 1.42, "HSE06-D3(BJ)": 1.85}, "band_edges_from_the_vacuum_eV": {"r²SCAN+rVV10": {"highest_filled": -5.36, "lowest_empty": -3.93}, "HSE06-D3(BJ)": {"highest_filled": -5.62, "lowest_empty": -3.77}}, "dipole_e_Å": -0.2}, {"state": "the arriving gas", "is": "a molecule of Cl₂", "lengths_Å": {"Cl76–Cl77": 1.99}, "bonded_neighbours_Å": {"Cl76": "Cl77 1.99", "Cl77": "Cl76 1.99"}, "loewdin_charges_e": {"Cl76": 0.05, "Cl77": 0.05, "mean of all atoms": 0.05}, "homo_lumo_gap_eV": {"r²SCAN+rVV10": 3.47, "HSE06-D3(BJ)": 4.75}}, {"state": "the path's start", "is": "a minimum", "energy_eV": -0.27, "lengths_Å": {"Si72–Cl76": 5.41, "Si46–Cl77": 5.11, "Cl76–Cl77": 2.03, "Si72–Si46": 2.34}, "bonded_neighbours_Å": {"Si46": "Si72 2.34, Si37 2.35, Si45 2.35, Si43 2.36", "Si72": "Cl74 2.05, Cl75 2.05, Cl73 2.05, Si46 2.34", "Cl76": "Cl77 2.03", "Cl77": "Cl76 2.03"}, "loewdin_charges_e": {"Si46": -0.01, "Si72": 0.92, "Cl76": -0.01, "Cl77": 0.04, "mean of all atoms": 0.04}, "gap_eV": {"r²SCAN+rVV10": 1.22, "HSE06-D3(BJ)": 1.85}, "dipole_e_Å": -0.27}, {"state": "the saddle", "is": "a saddle", "energy_eV": 0.87, "lengths_Å": {"Si72–Cl76": 4.18, "Si46–Cl77": 2.76, "Cl76–Cl77": 2.21, "Si72–Si46": 2.62}, "angles_deg": {"Cl77–Cl76–Si72": 25, "Si46–Si72–Cl76": 90, "Cl76–Cl77–Si46": 167, "Si72–Si46–Cl77": 52}, "imaginary_wavenumber_per_cm": 86, "bonded_neighbours_Å": {"Si46": "Si43 2.38, Si37 2.39, Si45 2.40, Si72 2.62", "Si72": "Cl75 2.05, Cl74 2.05, Cl73 2.07, Cl77 2.36, Si46 2.62", "Cl76": "Cl77 2.21", "Cl77": "Cl76 2.21, Si72 2.36"}, "loewdin_charges_e": {"Si46": 0.06, "Si72": 0.93, "Cl76": -0.18, "Cl77": 0.08, "mean of all atoms": 0.04}, "gap_eV": {"r²SCAN+rVV10": 0.55, "HSE06-D3(BJ)": 0.96}, "dipole_e_Å": -0.46}, {"state": "the path's end", "is": "a minimum", "energy_eV": -3.49, "lengths_Å": {"Si72–Cl76": 2.02, "Si46–Cl77": 2.09, "Cl76–Cl77": 3.71, "Si72–Si46": 6.68}, "bonded_neighbours_Å": {"Si46": "Cl77 2.09, Si37 2.34, Si43 2.35, Si45 2.35", "Si72": "Cl76 2.02, Cl74 2.02, Cl75 2.02, Cl73 2.02", "Cl76": "Si72 2.02", "Cl77": "Si46 2.09"}, "loewdin_charges_e": {"Si46": 0.38, "Si72": 1.18, "Cl76": -0.19, "Cl77": -0.25, "mean of all atoms": 0.04}, "gap_eV": {"r²SCAN+rVV10": 1.42, "HSE06-D3(BJ)": 1.84}, "dipole_e_Å": -0.11}, {"state": "the surface after the step", "is": "a minimum", "lengths_Å": {"Si46–Cl77": 2.09}, "bonded_neighbours_Å": {"Si46": "Cl77 2.09, Si37 2.35, Si45 2.35, Si43 2.35", "Cl77": "Si46 2.09"}, "loewdin_charges_e": {"Si46": 0.38, "Cl77": -0.25, "mean of all atoms": 0.04}, "gap_eV": {"r²SCAN+rVV10": 1.42, "HSE06-D3(BJ)": 1.84}, "band_edges_from_the_vacuum_eV": {"r²SCAN+rVV10": {"highest_filled": -5.25, "lowest_empty": -3.83}, "HSE06-D3(BJ)": {"highest_filled": -5.49, "lowest_empty": -3.65}}, "dipole_e_Å": -0.13}, {"state": "the leaving gas", "is": "a molecule of SiCl₄", "lengths_Å": {"Si72–Cl76": 2.02}, "bonded_neighbours_Å": {"Si72": "Cl73 2.02, Cl76 2.02, Cl75 2.02, Cl74 2.02", "Cl76": "Si72 2.02"}, "loewdin_charges_e": {"Si72": 1.19, "Cl76": -0.2, "mean of all atoms": 0.08}, "homo_lumo_gap_eV": {"r²SCAN+rVV10": 7.08, "HSE06-D3(BJ)": 7.89}}]}, "structures": {"about": "Positions in Å of the reacting groups and the atoms that hold them, with the vacuum along +z. The minima and saddles are r²SCAN+rVV10's. The slab is periodic in its plane, so two bonded atoms may be printed a cell apart.", "the path's start": "Si37 5.78 5.55 13.80; Si43 1.91 5.56 13.80; Si45 3.83 2.21 13.81; Si46 3.85 4.44 14.55; Si72 3.86 4.46 16.90; Cl73 3.76 6.36 17.65; Cl74 2.27 3.43 17.67; Cl75 5.56 3.62 17.65; Cl76 3.00 -0.62 18.56; Cl77 4.39 0.19 17.33", "the saddle": "Si37 5.78 5.55 13.87; Si43 1.91 5.55 13.87; Si45 3.85 2.22 13.80; Si46 3.84 4.44 14.71; Si72 3.85 4.99 17.28; Cl73 3.85 7.06 17.07; Cl74 2.12 4.77 18.36; Cl75 5.57 4.76 18.36; Cl76 3.84 0.91 18.16; Cl77 3.84 2.68 16.83", "the path's end": "Si37 5.78 5.55 13.76; Si43 1.91 5.55 13.76; Si45 3.85 2.21 13.77; Si46 3.85 4.44 14.49; Si72 3.89 8.19 20.01; Cl73 3.84 9.00 18.15; Cl74 2.29 8.83 21.06; Cl75 5.59 8.78 20.94; Cl76 3.86 6.18 19.87; Cl77 3.85 4.47 16.58"}, "run_times": ["relaxations with the learned potential PET-MAD and D3(BJ) (75 atoms): 45 s on 8 vCPUs (AMD EPYC).", "r²SCAN+rVV10 relaxation, with the learned potential PET-MAD choosing the steps, 10 runs (72 to 77 atoms): 24 to 121 s each on 16 vCPUs (AMD EPYC, Intel Xeon).", "r²SCAN+rVV10 single point, with a search for lower electronic states, 13 runs (72 to 77 atoms): 38 to 142 s each on 16 vCPUs (AMD EPYC, Intel Xeon).", "search for the step's paths with the learned potential PET-MAD and D3(BJ) (77 atoms): 2,649 s on 16 vCPUs (AMD EPYC).", "starts for a second search with the learned potential PET-MAD and D3(BJ) (77 atoms): 174 s on 8 vCPUs (AMD EPYC).", "searches for saddles and their ends with a learned potential, and not DFT (77 atoms): 161 s on one shared H100.", "single points on a second search's paths with the learned potential PET-MAD and D3(BJ) (77 atoms): 24 s on 4 vCPUs (AMD EPYC).", "r²SCAN+rVV10 relaxation of a molecule in the DFT code, with the learned potential PET-MAD choosing the steps, 3 runs (2 to 5 atoms): 10 to 20 s each on 8 vCPUs (AMD EPYC).", "r²SCAN+rVV10 single point of a molecule in the DFT code, with a search for lower electronic states, 3 runs (2 to 5 atoms): 13 to 22 s each on 8 vCPUs (AMD EPYC).", "r²SCAN+rVV10 search for saddles and their ends in the DFT code, with the learned potential PET-MAD choosing the steps (77 atoms): 299 s on 16 vCPUs (AMD EPYC).", "search for the lowest product with the learned potential PET-MAD and D3(BJ) (77 atoms): 55 s on 16 vCPUs (AMD EPYC).", "first guesses at the step's saddles with the learned potential PET-MAD and D3(BJ) (77 atoms): 301 s on 16 vCPUs (AMD EPYC).", "relaxations with a learned potential, and not DFT (72 atoms): 13 s on one shared H100.", "checks of the proposed structures with the learned potential PET-MAD and D3(BJ) (77 atoms): 30 s on 8 vCPUs (AMD EPYC).", "rev-vdW-DF2 single point of a molecule in the DFT code, with a search for lower electronic states, 2 runs (2 to 5 atoms): 9 to 12 s each on 8 vCPUs (AMD EPYC).", "RPBE single point of a molecule in the DFT code, with a search for lower electronic states, 2 runs (2 to 5 atoms): 5 to 7 s each on 8 vCPUs (AMD EPYC).", "HSE06-D3(BJ) single point of a molecule in the DFT code, with a search for lower electronic states, 2 runs (2 to 5 atoms): 9 to 13 s each on 8 vCPUs (AMD EPYC).", "rev-vdW-DF2 single point, with a search for lower electronic states (75 atoms): 49 s on 16 vCPUs (AMD EPYC).", "RPBE single point, with a search for lower electronic states (75 atoms): 39 s on 16 vCPUs (AMD EPYC).", "HSE06-D3(BJ) single point, with a search for lower electronic states (75 atoms): 14 s on one H200.", "rev-vdW-DF2 single points on 4 structures in the DFT code, with a search for lower electronic states (77 atoms): 176 s on 16 vCPUs (AMD EPYC).", "RPBE single points on 4 structures in the DFT code, with a search for lower electronic states (77 atoms): 159 s on 16 vCPUs (AMD EPYC).", "HSE06-D3(BJ) single points on 4 structures in the DFT code, with a search for lower electronic states (77 atoms): 45 s on one H200.", "r²SCAN+rVV10 force constants by finite differences in the DFT code, 5 runs (72 to 77 atoms): 158 to 434 s each on 16 vCPUs (AMD EPYC).", "r²SCAN+rVV10 force constants by finite differences in the DFT code, 2 runs (2 to 5 atoms): 23 to 55 s each on 8 vCPUs (AMD EPYC).", "single points of a molecule or a capped cluster in HSE06-D3(BJ), ωB97M-V, r²SCAN+rVV10, in a triple-zeta basis, in the DFT code, 7 runs (2 to 19 atoms): 3 to 34 s each on 8 vCPUs (AMD EPYC, Intel Xeon).", "CCSD(T) of a molecule or a capped cluster in a triple-zeta basis, with MP2 in a quadruple-zeta one, in the DFT code (17 atoms): 59 s on 16 vCPUs (AMD EPYC).", "CCSD(T) of a molecule or a capped cluster in a triple-zeta basis, with MP2 in a quadruple-zeta one, in the DFT code, 3 runs (2 to 14 atoms): 4 to 44 s each on 8 vCPUs (AMD EPYC, Intel Xeon).", "CCSD(T) of a molecule or a capped cluster in a triple-zeta basis, with MP2 in a quadruple-zeta one, in the DFT code, 3 runs (19 atoms): 45 to 209 s each on 32 vCPUs (AMD EPYC)."]}